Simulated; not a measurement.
{"formula": "KFe(CO3)(PO4)", "space_group": "P2_1", "property": "refractive index and optical absorption", "method": {"name": "r²SCAN+U by independent particles, moved to HSE06's gap, without excitons, local fields, phonons or spin–orbit coupling", "program": "dft", "known_error": "We have no test on magnets, and in our tests on 54 other crystals with direct gaps over 1.2 eV, it missed the refractive index measured below the gap by 3% on average."}, "notes": ["HSE06 can hold up moments and open a false gap in a compound that is really a metal, as many with one d electron or a mixed valence are.", "The onsets share the error of HSE06's gap. In our tests on 44 magnetic insulators of 3d metals, HSE06 missed the measured gap, mostly an edge of absorption, by 0.7 eV on average, and was usually too wide.", "The remaining notes are on the crystal's structure and ground state.", "In our tests on oxides, the gap in r²SCAN with a U missed measured ones by 0.5 eV on average, and was about as often too wide as too narrow.", "r²SCAN+U can choose the wrong magnetic order, or give one to a crystal that really has none."], "caution": "Some of these results are doubtful; see the notes after them.", "structure": {"cell": {"a": 5.17, "b": 6.394, "c": 10.278, "beta": 91.71}, "sites": [["K", "2a", 0.244, 0, 0.2697], ["Fe", "2a", 0.2081, 0.8833, 0.8697], ["C", "2a", 0.2853, 0.8758, 0.632], ["P", "2a", 0.2822, 0.3775, 0.9394], ["O", "2a", 0.0578, 0.872, 0.6796], ["O", "2a", 0.1326, 0.3735, 0.0662], ["O", "2a", 0.2155, 0.1889, 0.8537], ["O", "2a", 0.2208, 0.5698, 0.8553], ["O", "2a", 0.3253, 0.8757, 0.5141], ["O", "2a", 0.4246, 0.8788, 0.0239], ["O", "2a", 0.4686, 0.8778, 0.7201]], "relaxed_in": "r²SCAN+U (U = 2.5 eV on Fe)", "starting_structure": "a calculated one from the Materials Project"}, "values": {"refractive_index_at_long_wavelengths": 1.85, "electronic_permittivity": 3.47, "refractive_index_at_589_nm": 2.01, "refractive_index_at_589_nm_by_polarisation": {"at 3° from b": 1.56, "at 15° from a": 1.81, "at 13° from c": 2.65}, "birefringence_at_long_wavelengths": 0.502, "birefringence_at_589_nm": 1.088, "abbe_number": null, "onset_of_direct_absorption_at_1_per_μm_eV": 1.39, "onset_above_band_gap_eV": 0.06, "onset_of_direct_absorption_at_10_per_μm_eV": 2.11, "direct_absorption_at_589_nm_per_μm": 9.9, "efficiency_of_an_ideal_solar_cell_0.5_μm_thick_by_direct_absorption_percent": 31.3}, "ground_state": {"method": "r²SCAN+U", "program": "dft", "energy_above_hull_meV_per_atom": 85, "magnetic_order": "antiferromagnetic"}, "notes_on_the_results": {"notes": ["Every transition is moved up by 0.95 eV, which makes the least direct gap 1.38 eV, as in HSE06. The band gap in HSE06 is 1.33 eV, and without phonons nothing is absorbed between the two.", "The transition across r²SCAN+U's least direct gap is forbidden or nearly so: its Kane energy 2|p|²/m is under 0.01 eV. No transition at that point up to 3.0 eV higher has a mean Kane energy of 1 eV.", "The polarisations' onsets lie close together: their spread, from where one reaches 1 per μm to where all do, is 0.07 eV.", "Up to 8 eV, the mean ε₂, smoothed by 0.1 eV, has peaks of 2.3 at 2.4 eV, 2.0 at 4.8 eV, 1.4 at 5.7 eV and 0.47 at 8.0 eV.", "Light of 589 nm lies above the direct gap, so the index there is the real part of a complex one, which we haven't tested and which can change fast with the wavelength. The mean index doesn't rise from 656 nm to 486, where it is 2.03 and 1.43, so it has no Abbe number.", "The mean indices, the absorption, its onsets and the efficiency are from n and k averaged over the three principal polarisations, whose permittivities are the eigenvalues of the complex tensor. The electronic permittivity is the mean of those eigenvalues in the static limit, and so needn't be the mean index squared. At 589 nm the three polarisations have indices of 1.56, 1.82 and 2.65, and coefficients 4πk/λ of 0.81, 2.8 and 26 per μm. Where the polarisations differ much, a real film or powder can be far from their mean, depending on its grains' size and orientation.", "Sunlight (AM1.5G) offers 35.3 mA/cm² above the band gap of 1.33 eV, of which a film 500 nm thick on a mirror, with no reflection at its front, absorbs 33.0 by direct transitions. With only the radiative loss of a perfect absorber with that gap, a film's efficiency would be 31.3%. That is as uncertain as the absorption near the edge.", "The shift exceeds the gap that it corrects, so the strength of the absorption near the edge is uncertain. Where that absorption is strong, the index is uncertain too, even at long wavelengths. In a magnet one shift for all transitions is crude, and those within an ion's own shell, which colour many such crystals, are missing.", "The remaining notes are on the crystal's structure and ground state.", "The crystal's relaxation moved far from the starting structure.", "Started from a learned potential's guess instead, DFT relaxes the crystal into another form, with space group P-1 and 13.18 Å³ per atom, which is 18 meV per atom lower, and which the energy above the hull doesn't count.", "Another structure of this formula, one from the Materials Project in space group P2_1 too, with much the same sites but 12% smaller in volume, lies 10 meV per atom below the crystal."]}, "run_times": {"this_property": ["HSE06 single point with band energies (44 atoms, 12 k-points, bands at 5 k-points, spin-polarised): 2.3 min on 32 vCPUs (Intel Xeon).", "r²SCAN+U single point with independent-particle optics (44 atoms, 60 k-points, 30-point k-mesh for the optics, 312 bands, k·p interpolation between the k-points, spin-polarised): 6.4 min on 16 vCPUs (Intel Xeon).", "r²SCAN+U single point with independent-particle optics (44 atoms, 60 k-points, 1 k-point for the optics, 71 empty bands, spin-polarised): 8.0 min on 16 vCPUs (Intel Xeon).", "Together these used 5.1 vCPU-hours."]}}